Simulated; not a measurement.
{"formula": "Rh6CuIn5", "space_group": "Cmmm", "property": "Bader charges", "method": {"name": "r²SCAN, with Bader's analysis of the density", "program": "our DFT code", "known_error": "In our tests on over 100 crystals, our DFT code's and VASP's mean charges of an element differed by 0.01 e in the median, and by about 0.3 e at most, in perchlorates, where our DFT code's match a calculation with all the electrons."}, "notes": ["A Bader charge is not an oxidation state: in a salt it's usually smaller, and in an alloy it also counts how the atoms share the space.", "Our own script averages the atoms' charges, and gives any maximum of the density on a bond between two like atoms of a non-metal or metalloid to those atoms.", "Electrons between the atoms, as in an electride, count as an atom's unless the density has a maximum there."], "structure": {"cell": {"a": 4.473, "b": 13.418, "c": 6.326}, "sites": [["Rh", "4k", 0, 0, 0.2487], ["Rh", "8n", 0, 0.3343, 0.2459], ["Cu", "2b", 0.5, 0, 0], ["In", "2c", 0.5, 0, 0.5], ["In", "4i", 0, 0.1619, 0], ["In", "4j", 0, 0.1674, 0.5]], "relaxed_in": "r²SCAN", "starting_structure": "a calculated one from the Alexandria database"}, "values": {"mean_charges_e": {"Rh": -0.62, "Cu": 0.18, "In": 0.71}, "mean_basin_volumes_Å3": {"Rh": 17.6, "Cu": 12.0, "In": 14.5}}, "ground_state": {"method": "r²SCAN", "program": "our DFT code", "energy_above_hull_meV_per_atom": 0, "magnetic_order": "none"}, "run_times": {"this_property": ["Our DFT code, r²SCAN single point with Bader charges (12 atoms, 480 k-points): 16 s on 16 vCPUs (AMD EPYC)."]}}